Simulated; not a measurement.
{"series": "Ions by the loss of nPr from MMe2(nPr), in the gas", "what_changes": "the central atom, M", "about": "These values are gathered from the members' own records, and the series may have further members that aren't given here. A pair of members is compared in the methods that have both. The methods disagree on it if two put it in opposite orders, each by more than any stated margin, and it's otherwise too close to tell if one is within that margin. Signs are counted likewise. A percentage is null where the mean size is within the margin. Agreement between methods doesn't show that they're right.", "quantities": [{"quantity": "the threshold at 0 K of dissociative attachment, with the electron on what is lost, in eV", "methods_and_checks": ["A threshold is the least energy that an electron has to bring for the parts at rest, with no barrier or resonance calculated, and a negative one means that the step gives out energy. Single points in PySCF, in a triple-zeta basis with diffuse functions (quadruple zeta for CCSD(T)), on ωB97X-D3(BJ) structures, with a shared spin–orbit shift and, unless the value is vertical, zero-point energy. A member may never have been made. Each ion has the lowest form that any start reached. Other isomers weren't searched for, and may lie lower. Thresholds of attachment aren't checked against measurements."], "members": [{"member": "e⁻ + AlMe2(nPr) → AlMe2 + nPr⁻", "ωB97M-V": 3.49, "PBE0-D3(BJ)": 3.33, "r²SCAN-D4": 3.23, "B2GP-PLYP-D3(BJ)": 3.38, "CCSD(T)": 3.38}, {"member": "e⁻ + GaMe2(nPr) → GaMe2 + nPr⁻", "ωB97M-V": 3.12, "PBE0-D3(BJ)": 3.11, "r²SCAN-D4": 3.0, "B2GP-PLYP-D3(BJ)": 3.17, "CCSD(T)": 3.16}, {"member": "e⁻ + InMe2(nPr) → InMe2 + nPr⁻", "ωB97M-V": 2.62, "PBE0-D3(BJ)": 2.58, "r²SCAN-D4": 2.44, "B2GP-PLYP-D3(BJ)": 2.62, "CCSD(T)": 2.6}, {"member": "e⁻ + SiMe2(nPr) → SiMe2 + nPr⁻", "ωB97M-V": 2.47, "PBE0-D3(BJ)": 2.83, "r²SCAN-D4": 2.82, "B2GP-PLYP-D3(BJ)": 2.67, "CCSD(T)": 2.53}], "agreement": {"margin": 0.05, "all methods": {"on_each_member's_sign": {"agree": 4, "disagree": 0}, "on_each_pair's_order": {"agree": 5, "disagree": 1}}, "PBE0-D3(BJ) against ωB97M-V": {"on_each_member's_sign": {"agree": 4, "disagree": 0}, "on_each_pair's_order": {"agree": 5, "disagree": 1}, "mean_difference": 0.0375, "mean_absolute_difference_as_percent_of_the_mean_size": 4.9, "mean_absolute_difference_in_changes_between_members_as_percent_of_their_mean_size": 44.7}, "r²SCAN-D4 against ωB97M-V": {"on_each_member's_sign": {"agree": 4, "disagree": 0}, "on_each_pair's_order": {"agree": 5, "disagree": 1}, "mean_difference": -0.0525, "mean_absolute_difference_as_percent_of_the_mean_size": 7.8, "mean_absolute_difference_in_changes_between_members_as_percent_of_their_mean_size": 53.1}, "B2GP-PLYP-D3(BJ) against ωB97M-V": {"on_each_member's_sign": {"agree": 4, "disagree": 0}, "on_each_pair's_order": {"agree": 5, "disagree": 0, "too_close_to_tell": 1}, "mean_difference": 0.035, "mean_absolute_difference_as_percent_of_the_mean_size": 3.1, "mean_absolute_difference_in_changes_between_members_as_percent_of_their_mean_size": 27.5}, "CCSD(T) against ωB97M-V": {"on_each_member's_sign": {"agree": 4, "disagree": 0}, "on_each_pair's_order": {"agree": 6, "disagree": 0}, "mean_difference": -0.0075, "mean_absolute_difference_as_percent_of_the_mean_size": 2.0, "mean_absolute_difference_in_changes_between_members_as_percent_of_their_mean_size": 16.0}}}, {"quantity": "the threshold at 0 K of dissociative ionisation, in eV", "methods_and_checks": ["A threshold is the least energy that an electron has to bring for the parts at rest, with no barrier or resonance calculated, and a negative one means that the step gives out energy. Single points in PySCF, in a triple-zeta basis with diffuse functions (quadruple zeta for CCSD(T)), on ωB97X-D3(BJ) structures, with a shared spin–orbit shift and, unless the value is vertical, zero-point energy. A member may never have been made. Each ion has the lowest form that any start reached. Other isomers weren't searched for, and may lie lower. The check that follows covers only the members that are marked as within it. On 16 measured thresholds of dissociative ionisation (of halomethanes, three hydrides and three carbonyls), ωB97M-V is off by a mean of 0.25 eV (2.1%), which passes the limit of 3% that was set beforehand, as do its trends."], "members": [{"member": "e⁻ + AlMe2(nPr) → AlMe2⁺ + nPr + 2 e⁻", "ωB97M-V": 9.41, "PBE0-D3(BJ)": 9.34, "r²SCAN-D4": 9.28, "B2GP-PLYP-D3(BJ)": 9.35, "CCSD(T)": 9.52}, {"member": "e⁻ + GaMe2(nPr) → GaMe2⁺ + nPr + 2 e⁻", "ωB97M-V": 8.94, "PBE0-D3(BJ)": 8.84, "r²SCAN-D4": 8.79, "B2GP-PLYP-D3(BJ)": 8.9, "CCSD(T)": 9.09}, {"member": "e⁻ + InMe2(nPr) → InMe2⁺ + nPr + 2 e⁻", "ωB97M-V": 8.37, "PBE0-D3(BJ)": 8.21, "r²SCAN-D4": 8.12, "B2GP-PLYP-D3(BJ)": 8.27, "CCSD(T)": 8.43}, {"member": "e⁻ + SiMe2(nPr) → SiMe2⁺ + nPr + 2 e⁻", "ωB97M-V": 10.14, "PBE0-D3(BJ)": 10.21, "r²SCAN-D4": 10.09, "B2GP-PLYP-D3(BJ)": 10.17, "CCSD(T)": 10.36}], "agreement": {"margin": 0.05, "all methods": {"on_each_member's_sign": {"agree": 4, "disagree": 0}, "on_each_pair's_order": {"agree": 6, "disagree": 0}}, "PBE0-D3(BJ) against ωB97M-V": {"on_each_member's_sign": {"agree": 4, "disagree": 0}, "on_each_pair's_order": {"agree": 6, "disagree": 0}, "mean_difference": -0.065, "mean_absolute_difference_as_percent_of_the_mean_size": 1.1, "mean_absolute_difference_in_changes_between_members_as_percent_of_their_mean_size": 12.5}, "r²SCAN-D4 against ωB97M-V": {"on_each_member's_sign": {"agree": 4, "disagree": 0}, "on_each_pair's_order": {"agree": 6, "disagree": 0}, "mean_difference": -0.145, "mean_absolute_difference_as_percent_of_the_mean_size": 1.6, "mean_absolute_difference_in_changes_between_members_as_percent_of_their_mean_size": 10.7}, "B2GP-PLYP-D3(BJ) against ωB97M-V": {"on_each_member's_sign": {"agree": 4, "disagree": 0}, "on_each_pair's_order": {"agree": 6, "disagree": 0}, "mean_difference": -0.0425, "mean_absolute_difference_as_percent_of_the_mean_size": 0.6, "mean_absolute_difference_in_changes_between_members_as_percent_of_their_mean_size": 7.1}, "CCSD(T) against ωB97M-V": {"on_each_member's_sign": {"agree": 4, "disagree": 0}, "on_each_pair's_order": {"agree": 6, "disagree": 0}, "mean_difference": 0.135, "mean_absolute_difference_as_percent_of_the_mean_size": 1.5, "mean_absolute_difference_in_changes_between_members_as_percent_of_their_mean_size": 9.0}}}, {"quantity": "the threshold at 0 K of dissociative attachment, with the electron on what remains, in eV", "methods_and_checks": ["A threshold is the least energy that an electron has to bring for the parts at rest, with no barrier or resonance calculated, and a negative one means that the step gives out energy. Single points in PySCF, in a triple-zeta basis with diffuse functions (quadruple zeta for CCSD(T)), on ωB97X-D3(BJ) structures, with a shared spin–orbit shift and, unless the value is vertical, zero-point energy. A member may never have been made. Each ion has the lowest form that any start reached. Other isomers weren't searched for, and may lie lower. Thresholds of attachment aren't checked against measurements."], "members": [{"member": "e⁻ + AlMe2(nPr) → AlMe2⁻ + nPr", "ωB97M-V": 2.49, "PBE0-D3(BJ)": 2.37, "r²SCAN-D4": 2.3, "B2GP-PLYP-D3(BJ)": 2.44, "CCSD(T)": 2.37}, {"member": "e⁻ + GaMe2(nPr) → GaMe2⁻ + nPr", "ωB97M-V": 2.07, "PBE0-D3(BJ)": 2.04, "r²SCAN-D4": 1.9, "B2GP-PLYP-D3(BJ)": 2.1, "CCSD(T)": 2.08}, {"member": "e⁻ + InMe2(nPr) → InMe2⁻ + nPr", "ωB97M-V": 1.32, "PBE0-D3(BJ)": 1.24, "r²SCAN-D4": 1.06, "B2GP-PLYP-D3(BJ)": 1.25, "CCSD(T)": 1.26}, {"member": "e⁻ + SiMe2(nPr) → SiMe2⁻ + nPr", "ωB97M-V": 2.07, "PBE0-D3(BJ)": 2.09, "r²SCAN-D4": 1.95, "B2GP-PLYP-D3(BJ)": 2.12, "CCSD(T)": 2.06}], "agreement": {"margin": 0.05, "all methods": {"on_each_member's_sign": {"agree": 4, "disagree": 0}, "on_each_pair's_order": {"agree": 5, "disagree": 0, "too_close_to_tell": 1}}, "PBE0-D3(BJ) against ωB97M-V": {"on_each_member's_sign": {"agree": 4, "disagree": 0}, "on_each_pair's_order": {"agree": 5, "disagree": 0, "too_close_to_tell": 1}, "mean_difference": -0.0525, "mean_absolute_difference_as_percent_of_the_mean_size": 3.1, "mean_absolute_difference_in_changes_between_members_as_percent_of_their_mean_size": 13.4}, "r²SCAN-D4 against ωB97M-V": {"on_each_member's_sign": {"agree": 4, "disagree": 0}, "on_each_pair's_order": {"agree": 5, "disagree": 0, "too_close_to_tell": 1}, "mean_difference": -0.185, "mean_absolute_difference_as_percent_of_the_mean_size": 9.3, "mean_absolute_difference_in_changes_between_members_as_percent_of_their_mean_size": 12.5}, "B2GP-PLYP-D3(BJ) against ωB97M-V": {"on_each_member's_sign": {"agree": 4, "disagree": 0}, "on_each_pair's_order": {"agree": 5, "disagree": 0, "too_close_to_tell": 1}, "mean_difference": -0.01, "mean_absolute_difference_as_percent_of_the_mean_size": 2.5, "mean_absolute_difference_in_changes_between_members_as_percent_of_their_mean_size": 12.5}, "CCSD(T) against ωB97M-V": {"on_each_member's_sign": {"agree": 4, "disagree": 0}, "on_each_pair's_order": {"agree": 5, "disagree": 0, "too_close_to_tell": 1}, "mean_difference": -0.045, "mean_absolute_difference_as_percent_of_the_mean_size": 2.5, "mean_absolute_difference_in_changes_between_members_as_percent_of_their_mean_size": 12.5}}}]}